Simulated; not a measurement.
{"formula": "BaSrCu2Se2F2", "space_group": "P4mm", "property": "point defect", "of": {"defect": "La on Sr's site"}, "method": {"name": "r²SCAN supercell at one k-point, searched from several starting structures in PBEsol, corrected for its size, and set against HSE06's band edges", "program": "VASP 6.6.1, with our DFT code for the band edges and the permittivity, and pydefect 0.10.1 for the correction"}, "notes": ["Charges from +1 to −1 were calculated, in a supercell of 64 atoms whose images lie 11.7 Å apart. There, at one mean-value k-point, away from Γ, VASP relaxed eight defect structures with PBEsol, and then, with r²SCAN, the best at each charge that the defect held. A relaxation stops, often at its first step in the second functional, once it is predicted to gain under 4 meV more in the first or 8 meV in the second, and that gain is counted. One that runs out of steps may have up to 50 meV left. The size correction (after Kumagai and Oba) uses a static permittivity of 11.9 to 13.1 by axis.", "The remaining notes are on the crystal's structure and ground state.", "r²SCAN puts Cu's and Ag's filled d levels too high, so such a compound's gap is typically 0.6 to 1.1 eV too narrow, and can close."], "caution": "Some of these results are doubtful; see the notes after them.", "structure": {"cell": {"a": 4.134, "c": 9.022}, "sites": [["Ba", "1a", 0, 0, 0], ["Sr", "1b", 0.5, 0.5, 0.3323], ["Cu", "2c", 0.5, 0, 0.659], ["Se", "1a", 0, 0, 0.501], ["Se", "1b", 0.5, 0.5, 0.8199], ["F", "2c", 0.5, 0, 0.1803]], "relaxed_in": "r²SCAN", "starting_structure": "a calculated one from the Open Quantum Materials Database"}, "values": {"host_band_gap_eV": 2.53, "stable_charges": [1, 0], "further_charges_may_be_stable": true, "transition_levels": [{"charges": "+1/0", "above_valence_band_eV": null, "below_conduction_band_eV": null}], "formation_energy_with_fermi_level_at_valence_band_top_eV": {"+1": -0.28, "0": null}, "formation_energy_with_fermi_level_in_mid_gap_eV": 0.98, "growth_for_these_energies": {"favours_the_defect": "most", "chemical_potentials_from_elements_at_0_K_eV": {"La": -5.35, "Sr": -4.24}, "in_equilibrium_with": ["the phases into which the crystal would decompose, in its place", "elemental Cu", "solid BaCuSeF from the Materials Project", "solid SrCuSeF from the Materials Project", "solid La₂SeF₄ (structure by analogy)", "solid BaLaCuSe₃ from the Materials Project"]}, "unpaired_electrons": {"+1": 0, "0": 1}}, "ground_state": {"method": "r²SCAN", "program": "our DFT code", "energy_above_hull_meV_per_atom": 6, "magnetic_order": "none"}, "notes_on_the_results": {"notes": ["Aligned by the mean electrostatic potential, HSE06's valence-band top lies 0.63 eV below r²SCAN's, and its conduction-band bottom 0.09 eV above r²SCAN's, whose gap is 1.80 eV with the supercell's settings. Unless it is said below, a deep level stays put while those edges move, so its depth changes by that edge's shift.", "The charges' crossing (+1/−1) lies 2.29 eV above the valence-band top.", "At a charge of +1, it has 4 F at 2.42 Å and 4 Se at 3.20 Å, where Sr had 4 F at 2.48 Å and 4 Se at 3.30 Å. At a charge of −1, it has 4 F at 2.46 Å, 2 Cu at 2.92 Å and 4 Se at 3.34 to 3.37 Å, where Sr had 4 F at 2.48 Å and 4 Se at 3.30 Å, and 2 Cu atoms have moved 0.9 to 1.0 Å towards the defect's site. At a charge of 0 the defect has the localised electron. 90% of its orbital is on one La. The La's 4 bonds to F, of 2.42 Å, lengthen by 0.09 Å, and its 4 bonds to Se, of 3.20 Å, lengthen by 0.09 Å.", "These energies put the crystal 6 meV per atom above its competing phases of other formulas, which is within the functional's error, so it is taken as level with them, which narrows the chemical potentials' range or fixes them.", "The following capture's numbers are only for information, and aren't settled, since the energy of one of its two charges isn't. At a charge of 0 the defect can capture a hole from the valence-band top, which frees 2.14 eV. The atoms then move, by 2.1 amu^½ Å in mass-weighted distance, and give 0.38 eV to phonons, so the emission peaks at 1.76 eV. Of that relaxation, 0.17 eV is the correction for the cell's size, mostly for the ions' polarisation beyond it. The motion and its forces are only those within the cell. By the forces that set off that motion, the phonons' mean energy is 31 meV, and so the Huang–Rhys factor is 12. That makes the band 0.26 eV wide at half its height in the cold, and 0.35 eV at 300 K. The two states' parabolas cross 2.0 eV up, which is the classical barrier to capture without light. Any error in HSE06's gap passes into these energies.", "Where La has a partly filled d or f shell, its levels are less sure, since r²SCAN misplaces such a shell. At a charge of −1 the extra electrons spread widely from each of the search's usual starting structures that settled in PBEsol, whose conduction band lies too low. So two distorted starting structures were relaxed again at a k-point where that band lies 0.39 eV higher. The lowest structure that kept those electrons localised was relaxed in r²SCAN at the usual k-point, and kept them there too.", "At a charge of 0 the electron settles on La, whose empty 4f levels r²SCAN puts too low, so that charge's energy and levels aren't settled. Whether a charge more negative than 0 is stable isn't known, since that turns on an energy that this method can't give.", "These numbers aren't settled, and are only for information. With the Fermi level at the valence-band top, the formation energy came out at 1.85 eV at a charge of 0 and 4.30 eV at −1. A localised carrier's energy is from an orbital of the distorted cell without it, and moves with its band edge from r²SCAN to HSE06. Counted from the valence-band top, the runs put the level (+1/0) at 2.14 eV and the level (0/−1) at 2.45 eV.", "F₂ is taken as no richer than at 1000 K and 1 bar, and all else is at 0 K. With the Fermi level less than 0.28 eV above the valence-band top its energy is below zero, so it would form until it had pushed the Fermi level back.", "Only the nearest neighbours are listed, so longer bonds may be left out. HSE06 often makes so wide a gap too narrow, by a few tenths of an eV or, in the widest, by over 2 eV, so levels may lie further from one edge or both than is given, and one just inside the true gap may be missed. The edges' error also passes into the formation energies of charged states, and of those with a shallow or localised carrier."], "on_the_method": {"known_error": "Twenty donors' levels were 0.15 eV from measured ones on average, but the seven deeper than 0.1 eV were 0.4 off and the worst 1.4; formation energies were 0.5 eV off for Schottky and Frenkel pairs, nearly all in halides, and a like calculation of neutral oxygen vacancies was 0.8 eV off."}}, "run_times": {"this_property": ["Our DFT code, r²SCAN single point (8 atoms, 64 k-points): 7 s on 4 vCPUs (Intel Xeon).", "Our DFT code, HSE06 single point (8 atoms, 64 k-points): 15 s on 16 vCPUs (AMD EPYC).", "Our DFT code, r²SCAN single point with band energies (8 atoms, 128 k-points, bands at 4 k-points): 12 s on 4 vCPUs (Intel Xeon).", "Our DFT code, r²SCAN DFPT Γ-point phonons, permittivity and Born charges with their ground state (8 atoms, 100 k-points, further k-points of its own for the field's response): 36 s on 16 vCPUs (AMD EPYC).", "pydefect, finite-size charge corrections, 13 runs: 1 to 2 s each on 4 vCPUs (AMD EPYC), summing to 20 s.", "Its runs, timed or not, include those on the perfect crystal, and any on an element, but not those behind its hull of competing phases."]}}